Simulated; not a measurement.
{"formula": "Cs2Rb3NaCl6", "space_group": "C2/m", "property": "electric field gradients and quadrupole couplings", "method": {"name": "r²SCAN+rVV10", "program": "dft", "known_error": "In our tests on 74 crystals, 83 quadrupole couplings of various elements lay typically 10% from the measured ones, and within 25% four times in five, though small ones can be far off."}, "notes": ["The gradients are for atoms at rest. Vzz is the tensor's principal value of largest size. A coupling is the size of eQVzz/h, for the isotope's tabulated quadrupole moment Q (Stone, IAEA, INDC(NDS)-0833, 2021). A site's number counts its element's sites in the structure's order.", "The remaining notes are on the crystal's structure and ground state.", "The gap of a halide in r²SCAN+rVV10 is typically 25 to 35% too narrow, by our tests."], "caution": "Some of these results are doubtful; see the notes after them.", "values": {"sites": {"Cs": {"Vzz_1e21_V_per_m2": 3.81, "asymmetry": 0.22, "isotope": "133Cs", "quadrupole_coupling_size_MHz": 0.316, "highest_NQR_line_MHz": 0.067}, "Rb1": {"Vzz_1e21_V_per_m2": 5.46, "asymmetry": 0.8, "isotope": "87Rb", "quadrupole_coupling_size_MHz": 17.6, "highest_NQR_line_MHz": 9.71}, "Rb2": {"Vzz_1e21_V_per_m2": -2.16, "asymmetry": 1.0, "isotope": "87Rb", "quadrupole_coupling_size_MHz": 6.97, "highest_NQR_line_MHz": 4.02}, "Na": {"Vzz_1e21_V_per_m2": -0.28, "asymmetry": 0.39, "isotope": "23Na", "quadrupole_coupling_size_MHz": 0.695, "highest_NQR_line_MHz": 0.356}, "Cl1": {"Vzz_1e21_V_per_m2": 2.09, "asymmetry": 0.49, "Vzz_axis": "towards a neighbouring Na", "isotope": "35Cl", "quadrupole_coupling_size_MHz": 4.12, "highest_NQR_line_MHz": 2.14}, "Cl2": {"Vzz_1e21_V_per_m2": 1.99, "asymmetry": 0.31, "Vzz_axis": "towards a neighbouring Na", "isotope": "35Cl", "quadrupole_coupling_size_MHz": 3.93, "highest_NQR_line_MHz": 1.99}}}, "structure": {"cell": {"a": 8.097, "b": 13.948, "c": 7.908, "beta": 110.02}, "sites": [["Cs", "4g", 0, 0.1654, 0], ["Rb", "2c", 0, 0, 0.5], ["Rb", "4h", 0, 0.3283, 0.5], ["Na", "2b", 0, 0.5, 0], ["Cl", "4i", 0.289, 0, 0.2412], ["Cl", "8j", 0.2329, 0.3492, 0.247]], "relaxed_in": "r²SCAN+rVV10", "starting_structure": "a calculated one from the Alexandria database"}, "ground_state": {"method": "r²SCAN+rVV10", "program": "dft", "energy_above_hull_meV_per_atom": 56, "magnetic_order": "none"}, "notes_on_the_results": {"notes": ["By Löwdin's projections, Cl1's p orbital along the axis of Vzz holds 1.90 electrons, and the two across it 1.89 each on average; Cl2's p orbital along the axis of Vzz holds 1.91 electrons, and the two across it 1.89 each on average. These counts move charge from anions to cations, so they compare only between sites with like neighbours, and to about 0.03 electron. In our tests an imbalance of under 0.2 electron followed the gradient poorly.", "Where the asymmetry is near 1, Vzz's sign and axis say little."]}, "run_times": {"this_property": ["r²SCAN+rVV10 single point with electric field gradients (12 atoms, 96 k-points): 12 s on 16 vCPUs (Intel Xeon).", "r²SCAN+rVV10 single point (12 atoms, 96 k-points): 16 s on 16 vCPUs (Intel Xeon).", "Together these used 7.5 vCPU-minutes."]}}